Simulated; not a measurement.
{"formula": "ZnBeTe2", "space_group": "I-42d", "property": "surface energy and band edges", "of": {"face": "(1 0 1)", "termination": "half a plane of Te, with Zn at 0.66 Å beneath it as cut"}, "method": {"name": "r²SCAN+rVV10 on a slab, with HSE06 for the band edges that are marked so", "program": "dft", "known_error": "In our tests on ten faces, ionisation energies were on average 0.4 eV off in HSE06 and 0.8 in r²SCAN, and up to 1.1 and 1.7 too low (MgO), and seven faces' affinities 0.3 and 0.4 eV off on average, and up to 0.9 and 1.2; the surface energy is untested."}, "notes": ["The band edges are the crystal's own, and leave out the face's states in the gap.", "The cut leaves half of one plane on each side, and a face that ends in a whole plane can have very different values.", "The cut breaks 7.8 Zn–Te (2.63 Å) and 2.6 Be–Te (2.45 Å) bonds per nm², for the two new faces together.", "The slab is bare and stoichiometric. A learned potential (PET-OMat) chose its cut and starting positions, from which r²SCAN+rVV10 relaxed it, with its middle held. A reconstruction may have been missed.", "The remaining notes are on the crystal's structure and ground state.", "The gap in r²SCAN+rVV10 is typically 20 to 30% too narrow, by our tests.", "With spin–orbit coupling a gap in r²SCAN+rVV10 is usually too narrow, so it needn't be nearer the real one than the gap without."], "caution": "Some of these results are doubtful; see the notes after them.", "structure": {"cell": {"a": 5.872, "c": 11.636}, "sites": [["Zn", "4a", 0, 0, 0], ["Be", "4b", 0, 0, 0.5], ["Te", "8d", 0.276, 0.25, 0.125]], "relaxed_in": "r²SCAN+rVV10", "starting_structure": "a calculated one from the Alexandria database", "slab": {"atoms": 64, "thickness_A": 21.0, "surface_cell": {"a": 5.87, "b": 13.03, "gamma": 90.0}}}, "values": {"surface_energy_J_per_m2": 0.83, "ionisation_energy_eV": 5.86, "electron_affinity_eV": 3.54, "ionisation_energy_hse06_eV": 6.11, "electron_affinity_hse06_eV": 3.33, "gap_at_face_eV": 1.42, "filled_surface_states_above_valence_top_eV": 0.64, "empty_surface_states_below_conduction_bottom_eV": 0.25, "tensile_surface_stress_averaged_over_directions_N_per_m": 0.1, "outer_atoms_move_out_from_slab_middle_A": {"Te": 0.13}}, "ground_state": {"method": "r²SCAN+rVV10", "program": "dft", "energy_above_hull_meV_per_atom": 6, "magnetic_order": "none"}, "notes_on_the_results": {"notes": ["Relaxing moves Zn atoms by up to 1.0 Å, so the values are of a face that has rearranged, and may no longer end as it was cut.", "The values leave out spin–orbit coupling, which takes the crystal's gap from 2.32 to 2.03 eV, and can move both band edges.", "Another cut of this face gives 0.78 J/m², as the mean of its two sides.", "Another cut of this face gives 0.81 J/m², as the mean of its two sides."]}, "run_times": {"this_property": ["The learned potential PET-OMat, first guess at the structure, which DFT may not use (8 atoms): 9 s on 4 vCPUs (Intel Xeon).", "The learned potential PET-OMat, screening and relaxations of candidate slabs, 3 runs (at most 128 atoms): from 39 s (1 face) to 3.6 min (13 faces) on 16 vCPUs (AMD EPYC), summing to 6.0 min.", "r²SCAN+rVV10 relaxation in a fixed cell, 10 runs (cell with vacuum): from 19 s (24 atoms, 9 k-points, 4 steps) to 1.7 min (48 atoms, 6 k-points, 12 steps) on 16 vCPUs (AMD EPYC), summing to 8.4 min.", "r²SCAN+rVV10 single point, 6 runs: from 10 s (8 atoms, 54 k-points) to 35 s (24 atoms, 9 k-points, cell with vacuum) on 4 vCPUs (AMD EPYC), summing to 2.1 min.", "r²SCAN+rVV10 single point, 18 runs: from 16 s (48 atoms, 3 k-points, cell with vacuum) to 3.4 min (64 atoms, 40 k-points, cell with vacuum) on 16 vCPUs (AMD EPYC), summing to 17 min.", "r²SCAN+rVV10 single point with band energies, 5 runs (cell with vacuum): from 62 s (40 atoms, 9 k-points, bands at 20 k-points) to 2.3 min (64 atoms, 8 k-points, bands at 18 k-points) on 16 vCPUs (AMD EPYC), summing to 9.4 min.", "r²SCAN+rVV10 single point with band energies, 2 runs (8 atoms, bands at 1 k-point): 7 s (75 k-points) and 8 s (32 k-points) on 4 vCPUs (AMD EPYC).", "HSE06 single point with band energies (8 atoms, 75 k-points, bands at 3 k-points): 20 s on 16 vCPUs (AMD EPYC).", "HSE06 single point, 5 runs (cell with vacuum): from 37 s (24 atoms, 4 k-points) to 1.8 min (48 atoms, 4 k-points) on 16 vCPUs (AMD EPYC), summing to 7.1 min.", "Together these used 13 vCPU-hours.", "These runs were for 5 cuts of its faces together."]}}